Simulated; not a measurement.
{"formula": "Ca2Ni4GeSb3", "space_group": "P-4m2", "property": "Bader charges", "method": {"name": "r²SCAN, with Bader's analysis of the density", "program": "our DFT code", "known_error": "In our tests on over 100 crystals, our DFT code's and VASP's mean charges of an element differed by 0.01 e in the median, and by about 0.3 e at most, in perchlorates, where our DFT code's match a calculation with all the electrons."}, "notes": ["Sites are numbered by element in the order of the structure's list, and are given only where an element's atoms differ by 0.05 e or more.", "A Bader charge is not an oxidation state: in a salt it's usually smaller, and in an alloy it also counts how the atoms share the space.", "Our own script averages the atoms' charges, and gives any maximum of the density on a bond between two like atoms of a non-metal or metalloid to those atoms.", "Electrons between the atoms, as in an electride, count as an atom's unless the density has a maximum there.", "The values leave out spin–orbit coupling."], "structure": {"cell": {"a": 4.296, "c": 10.141}, "sites": [["Ca", "2g", 0, 0.5, 0.2496], ["Ni", "1a", 0, 0, 0], ["Ni", "1b", 0.5, 0.5, 0], ["Ni", "2g", 0, 0.5, 0.621], ["Ge", "1c", 0.5, 0.5, 0.5], ["Sb", "1d", 0, 0, 0.5], ["Sb", "2g", 0, 0.5, 0.8677]], "relaxed_in": "r²SCAN", "starting_structure": "a calculated one from the Alexandria database"}, "values": {"mean_charges_e": {"Ca": 1.41, "Ni": -0.38, "Ge": -0.22, "Sb": -0.35}, "charges_of_unlike_sites_e": {"Ni1": -0.27, "Ni2": -0.27, "Ni3": -0.5, "Sb1": -0.14, "Sb2": -0.46}, "mean_basin_volumes_Å3": {"Ca": 13.8, "Ni": 15.8, "Ge": 19.8, "Sb": 25.5}}, "ground_state": {"method": "r²SCAN", "program": "our DFT code", "energy_above_hull_meV_per_atom": 43, "magnetic_order": "none"}, "run_times": {"this_property": ["Our DFT code, r²SCAN single point with Bader charges (10 atoms, 486 k-points): 60 s on 4 vCPUs (AMD EPYC)."]}}